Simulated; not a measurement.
{"formula": "Ba2V2O7", "space_group": "C2/m", "property": "dielectric response", "method": {"name": "r²SCAN perturbation theory, at 0 K", "program": "dft", "known_error": "In our tests against measurements, in r²SCAN, electronic permittivities under 5, in transition metals' compounds, were typically 10% off (4 crystals), and static ones under 20 were 4% off (85, mostly measured at room temperature)."}, "notes": ["The indices and the reflectance, at normal incidence, hold well below the gap and above the vibrations, and the polarisability is by Clausius and Mossotti's relation. A single permittivity is a mean over directions, and the single index and the reflectance follow from the mean electronic permittivity. The principal indices are listed lowest first, and the birefringence is their spread.", "Tensors have x along a and y in the plane of a and b, and a Born tensor is that of the atom at its site's listed position, with a row for each direction of the field. An element's sites are numbered in the structure's order.", "The listed frequencies are harmonic, at Γ and transverse, with each degenerate set given once. Stability away from Γ wasn't calculated.", "The remaining notes are on the crystal's structure and ground state.", "In our tests on thirteen oxides of pentavalent V, the gap in r²SCAN was from 13% narrower than the measured one to 30% wider, and more often wider."], "caution": "The crystal's structure or ground state is in some doubt; see the notes after the results.", "structure": {"cell": {"a": 8.005, "b": 10.128, "c": 5.053, "beta": 99.84}, "sites": [["Ba", "4g", 0, 0.2951, 0], ["V", "4i", 0.2138, 0, 0.43], ["O", "2c", 0, 0, 0.5], ["O", "4i", 0.3537, 0, 0.7186], ["O", "8j", 0.2426, 0.1368, 0.2519]], "relaxed_in": "r²SCAN", "starting_structure": "a calculated one from the Alexandria database"}, "values": {"static_permittivity": 9.5, "electronic_permittivity": 3.3, "ionic_permittivity": 6.2, "refractive_index": 1.82, "principal_refractive_indices": [1.803, 1.806, 1.843], "birefringence": 0.04, "reflectance_below_the_gap": 0.084, "electronic_polarisability_Å3_per_formula_unit": 20.9, "static_permittivity_tensor": [[9.14, 0, -0.52], [0, 9.17, 0], [-0.52, 0, 10.2]], "electronic_permittivity_tensor": [[3.39, 0, 0.04], [0, 3.26, 0], [0.04, 0, 3.26]], "born_charges_e": [{"site": "Ba", "mean": 2.95, "tensor": [[3.0, 0, 0.16], [0, 3.03, 0], [0.22, 0, 2.83]]}, {"site": "V", "mean": 3.86, "tensor": [[4.23, 0, -0.03], [0, 3.62, 0], [-0.14, 0, 3.74]]}, {"site": "O1", "mean": -2.21, "tensor": [[-5.24, 0, 0.98], [0, -0.61, 0], [1.05, 0, -0.78]]}, {"site": "O2", "mean": -1.91, "tensor": [[-1.69, 0, -1.35], [0, -1.15, 0], [-1.28, 0, -2.89]]}, {"site": "O3", "mean": -1.9, "tensor": [[-1.46, -0.43, 0.37], [-0.27, -2.59, 1.31], [0.34, 1.36, -1.64]]}], "infrared_active_frequencies_cm-1": [84, 86, 113, 138, 154, 188, 316, 335, 360, 373, 406, 747, 818, 829, 908], "permittivity_that_each_adds": [0.94, 0.51, 1.74, 0.0, 0.98, 0.7, 0.02, 0.01, 0.01, 0.16, 0.0, 0.47, 0.31, 0.33, 0.01], "other_optical_frequencies_cm-1": [22, 78, 109, 128, 136, 190, 235, 273, 279, 357, 378, 479, 837, 848, 908], "highest_polar_longitudinal_frequency_cm-1": 951}, "measured": ["Measured on Ba2V2O7 (P-1): static permittivity 10.1 (polycrystal, microwave dielectric measurement).", "Measured on Ba2V2O7 (P-1): static permittivity 7 (ceramic, microwave frequency, sintered at 950 C)."], "ground_state": {"method": "r²SCAN", "program": "dft", "energy_above_hull_meV_per_atom": 64, "magnetic_order": "none"}, "notes_on_the_results": {"notes": ["Of the 6.20 that the ions add to the mean permittivity, 1.74 comes from the vibration at 113 cm⁻¹ (kinetic energy 42% Ba, 36% O and 23% V), 0.98 from that at 154 cm⁻¹ (37% O, 36% Ba and 27% V) and 0.94 from that at 84 cm⁻¹ (67% O, 22% Ba and 11% V). The polar vibrations' mean frequency, weighted by what each adds and taken over inverse squares, is 124 cm⁻¹.", "The lowest optical vibration's kinetic energy is 87% Ba and 10% O, and the highest one's 87% O and 12% V.", "The structure's symmetry forbids piezoelectricity.", "The remaining notes are on the crystal's structure and ground state.", "The crystal lies 64 meV per atom above another structure of this formula, one from the Materials Project in space group P-1."]}, "run_times": {"this_property": ["r²SCAN DFPT Γ-point phonons, permittivity and Born charges with their ground state (11 atoms, 48 k-points, further k-points of its own for the field's response): 29 s on 16 vCPUs (Intel Xeon)."]}}